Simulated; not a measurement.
{"material": "amorphous Si₀.₇In₀.₃O₁.₈₅ on 4H-SiC", "family": "amorphous insulators on GaN and silicon carbide", "design": {"channel": "4H-SiC", "host": "Si", "guest": "In", "share": 0.3, "nitrogen": 0}, "what": "one cell of amorphous Si₀.₇In₀.₃O₁.₈₅", "formula": "In12O74Si28", "method": "Quenched from the melt with the learned potential PET-MAD, which also gave the vibrations, and relaxed with its cell in r²SCAN (our DFT code). The gap with vibrations is from one snapshot, so its difference from the gap at rest is noisy. A gap is at Γ. It passes over one filled level for every 20 anions, and up to as many empty ones that are spread over fewer than ten atoms. The optical permittivity is from r²SCAN in VASP.", "check_against_measurements": {"summary": "Barriers for holes were compared with 18 photoemission values from three groups, mostly of simple oxides on GaN. A change of insulator within one group's values was 0.63 eV off, against 1.03 eV for predicting no change, but among the metal oxides alone it was hardly better than predicting no change. Barriers for electrons failed the same check (1.6 eV off, no better than no change), and oxynitrides, the interface's own dipole and the other properties are unchecked.", "properties": {"barrier for holes": {"bar": "missed, with an error in a change of 0.63 eV, where 0.5 was allowed and predicting no change gives 1.03", "least_change_taken_as_resolved": "0.65 eV"}}, "failed": {"barrier for electrons": "an error in a change of 1.63 eV, against a bar of 0.50 and 1.60 for predicting no change"}}, "known_limit": "Against 12 measured cases on GaN and SiC, ten of this method's conduction edges were within about 0.8 eV, as often high as low. MgO's was about 3 eV too low, and that of an oxide of Al and Ti 1.5 eV too high. So a change in the barrier for electrons between insulators was no better than predicting none.", "caveats": ["By our own rule, a cell is partly crystallised if its cations' strongest Bragg peak is over half a perfect crystal's. Glassy ones have 0.15 to 0.4 of it, and some lie between.", "The hybrid's gaps of these glasses can miss those of real films by about 2 eV either way. Silica's is 9.9 eV against a measured 8.9 (Afanas'ev and Stesmans, 2000), and MgO's barriers on GaN are 2.3 eV for holes and 0.1 for electrons, against a measured 1.2 and 2.8 (Supardan and colleagues, 2019)."], "quench_ps": 13.8, "partly_crystallised": false, "density_g_cm3": 3.342, "optical_permittivity_zz": 2.529, "gap_ev": {"r2scan": 3.831, "hse06": 5.002, "dielectric_dependent_pbe0": 7.286, "dielectric_dependent_pbe0_with_vibrations": 7.111}, "cations": {"In": {"anions_around": 4.833, "median_bond_angstrom": 2.124}, "Si": {"anions_around": 4.036, "median_bond_angstrom": 1.626}}, "largest_force_left_ev_angstrom": 0.05, "structure_from_learned_potential": {"lattice_angstrom": [[11.988, 0.0, 0.0], [0.0, 11.988, 0.0], [0.0, 0.0, 11.988]], "sites_fractional": [["O", 0.9248, 0.9697, 0.9981], ["In", 0.3128, 0.8338, 0.6836], ["O", 0.9847, 0.9582, 0.2142], ["O", 0.337, 0.4303, 0.2474], ["Si", 0.3413, 0.3131, 0.1754], ["O", 0.8159, 0.3394, 0.2129], ["Si", 0.8486, 0.8785, 0.5109], ["O", 0.8782, 0.1398, 0.1207], ["Si", 0.8651, 0.6349, 0.2597], ["O", 0.1026, 0.1899, 0.6147], ["O", 0.8902, 0.1682, 0.649], ["Si", 0.0731, 0.5971, 0.3723], ["O", 0.8838, 0.576, 0.5738], ["Si", 0.2322, 0.5936, 0.5486], ["O", 0.519, 0.7699, 0.4597], ["O", 0.267, 0.3688, 0.8018], ["Si", 0.9675, 0.0386, 0.1057], ["Si", 0.4515, 0.755, 0.8623], ["O", 0.4883, 0.792, 0.7313], ["Si", 0.7697, 0.8593, 0.2802], ["O", 0.3544, 0.2167, 0.2685], ["O", 0.9916, 0.205, 0.8285], ["O", 0.136, 0.8126, 0.7126], ["O", 0.5856, 0.3625, 0.2586], ["O", 0.1247, 0.6493, 0.4896], ["Si", 0.6787, 0.0969, 0.8069], ["O", 0.7317, 0.7061, 0.7802], ["O", 0.8152, 0.388, 0.4901], ["Si", 0.0163, 0.8812, 0.7025], ["O", 0.722, 0.8233, 0.5437], ["O", 0.9397, 0.6284, 0.8328], ["Si", 0.4433, 0.6619, 0.4701], ["O", 0.2246, 0.5577, 0.6756], ["O", 0.0678, 0.416, 0.7297], ["O", 0.4964, 0.8601, 0.9377], ["O", 0.4197, 0.3978, 0.6522], ["O", 0.4959, 0.6381, 0.901], ["In", 0.926, 0.5042, 0.7188], ["Si", 0.9453, 0.8474, 0.9472], ["O", 0.6347, 0.4253, 0.0464], ["O", 0.4835, 0.3681, 0.8645], ["Si", 0.3226, 0.0924, 0.8017], ["Si", 0.816, 0.668, 0.8774], ["O", 0.8918, 0.5692, 0.1489], ["In", 0.6982, 0.3215, 0.3756], ["In", 0.4849, 0.1095, 0.6052], ["Si", 0.5335, 0.4506, 0.6007], ["O", 0.7556, 0.5557, 0.9267], ["O", 0.7294, 0.1524, 0.2882], ["O", 0.1993, 0.1305, 0.834], ["O", 0.8326, 0.3597, 0.7614], ["In", 0.8102, 0.4514, 0.066], ["O", 0.3969, 0.6219, 0.3493], ["O", 0.4531, 0.3069, 0.0983], ["Si", 0.3081, 0.1401, 0.3691], ["In", 0.7188, 0.3136, 0.6374], ["O", 0.1729, 0.5466, 0.8836], ["O", 0.7742, 0.733, 0.2359], ["O", 0.7303, 0.9852, 0.7555], ["In", 0.1652, 0.1978, 0.9849], ["In", 0.6287, 0.0459, 0.1906], ["O", 0.005, 0.4859, 0.4099], ["Si", 0.8718, 0.2701, 0.8599], ["Si", 0.878, 0.5034, 0.4619], ["O", 0.9864, 0.6796, 0.3108], ["O", 0.397, 0.1392, 0.4686], ["O", 0.6645, 0.2173, 0.1027], ["O", 0.0899, 0.0932, 0.09], ["O", 0.84, 0.7644, 0.9712], ["O", 0.1861, 0.1963, 0.4074], ["O", 0.1806, 0.5746, 0.2924], ["O", 0.8077, 0.5628, 0.3613], ["Si", 0.6078, 0.8694, 0.4741], ["In", 0.1191, 0.9869, 0.3029], ["O", 0.3143, 0.7645, 0.8454], ["O", 0.7713, 0.1787, 0.8616], ["O", 0.8934, 0.3341, 0.9731], ["O", 0.2357, 0.3011, 0.0943], ["O", 0.945, 0.8383, 0.5943], ["Si", 0.4918, 0.9931, 0.9672], ["O", 0.3297, 0.6988, 0.5487], ["In", 0.1406, 0.7076, 0.8692], ["In", 0.5933, 0.499, 0.8821], ["O", 0.2819, 0.0171, 0.3165], ["Si", 0.3002, 0.5249, 0.3323], ["O", 0.587, 0.3584, 0.5179], ["Si", 0.8542, 0.1392, 0.5199], ["O", 0.7621, 0.9427, 0.1778], ["O", 0.392, 0.1999, 0.7468], ["O", 0.9609, 0.1777, 0.4442], ["O", 0.6172, 0.1715, 0.7064], ["Si", 0.5822, 0.3315, 0.1287], ["O", 0.3759, 0.046, 0.9172], ["O", 0.4966, 0.0106, 0.0995], ["Si", 0.7851, 0.2146, 0.1786], ["O", 0.5898, 0.0606, 0.9027], ["O", 0.6513, 0.8999, 0.3492], ["O", 0.7346, 0.1968, 0.5037], ["O", 0.0362, 0.0132, 0.7086], ["Si", 0.089, 0.1443, 0.4867], ["O", 0.3453, 0.005, 0.6977], ["O", 0.6265, 0.4627, 0.7004], ["In", 0.6574, 0.8406, 0.7194], ["O", 0.0661, 0.8015, 0.9842], ["O", 0.0937, 0.01, 0.4718], ["Si", 0.3952, 0.339, 0.7721], ["O", 0.9434, 0.8541, 0.8108], ["O", 0.8633, 0.8551, 0.3802], ["O", 0.508, 0.5679, 0.5388], ["Si", 0.013, 0.1454, 0.7071], ["O", 0.5583, 0.9593, 0.5579], ["O", 0.2795, 0.4955, 0.4666], ["Si", 0.1803, 0.4697, 0.7749], ["O", 0.8301, 0.0088, 0.5187]]}, "structure_after_r2scan": {"lattice_angstrom": [[11.579, 0.009, -0.244], [0.009, 12.367, -0.02], [-0.244, -0.02, 11.622]], "sites_fractional": [["O", 0.9205, 0.9714, 0.9849], ["In", 0.322, 0.8431, 0.6829], ["O", 0.9818, 0.964, 0.2057], ["O", 0.3192, 0.4405, 0.2468], ["Si", 0.3253, 0.3385, 0.1569], ["O", 0.8159, 0.3175, 0.2174], ["Si", 0.8476, 0.8872, 0.5021], ["O", 0.8444, 0.1248, 0.1093], ["Si", 0.8401, 0.6308, 0.2782], ["O", 0.1294, 0.1784, 0.6092], ["O", 0.9187, 0.1682, 0.6522], ["Si", 0.0582, 0.6027, 0.3834], ["O", 0.8906, 0.5551, 0.6057], ["Si", 0.2261, 0.5854, 0.5644], ["O", 0.5157, 0.76, 0.4722], ["O", 0.2924, 0.3732, 0.8286], ["Si", 0.9538, 0.0439, 0.0977], ["Si", 0.4685, 0.7562, 0.8645], ["O", 0.5051, 0.8016, 0.734], ["Si", 0.7456, 0.849, 0.2694], ["O", 0.3481, 0.2328, 0.2356], ["O", 0.9932, 0.1894, 0.8408], ["O", 0.1441, 0.8097, 0.7103], ["O", 0.582, 0.3758, 0.2522], ["O", 0.119, 0.65, 0.5036], ["Si", 0.6742, 0.0908, 0.8076], ["O", 0.7483, 0.6942, 0.7867], ["O", 0.8109, 0.3844, 0.4965], ["Si", 0.0228, 0.8781, 0.6968], ["O", 0.719, 0.8377, 0.5447], ["O", 0.9756, 0.6353, 0.8382], ["Si", 0.438, 0.6548, 0.4774], ["O", 0.2035, 0.5354, 0.6875], ["O", 0.0772, 0.4043, 0.8146], ["O", 0.5024, 0.8595, 0.9485], ["O", 0.4192, 0.3979, 0.6551], ["O", 0.524, 0.6434, 0.8981], ["In", 0.9333, 0.4876, 0.7578], ["Si", 0.9569, 0.8528, 0.9439], ["O", 0.6443, 0.4439, 0.045], ["O", 0.5241, 0.354, 0.8556], ["Si", 0.3098, 0.0958, 0.7856], ["Si", 0.8461, 0.6632, 0.8843], ["O", 0.8749, 0.5598, 0.1718], ["In", 0.6922, 0.3149, 0.3733], ["In", 0.479, 0.1114, 0.5919], ["Si", 0.534, 0.4436, 0.5958], ["O", 0.8013, 0.539, 0.9163], ["O", 0.6975, 0.1494, 0.2782], ["O", 0.1816, 0.1381, 0.8136], ["O", 0.8332, 0.3453, 0.7735], ["In", 0.8252, 0.4342, 0.078], ["O", 0.3804, 0.628, 0.3512], ["O", 0.4374, 0.3505, 0.0783], ["Si", 0.3204, 0.1565, 0.3429], ["In", 0.7198, 0.3042, 0.6381], ["O", 0.2157, 0.5603, 0.9099], ["O", 0.7443, 0.7222, 0.241], ["O", 0.7335, 0.9853, 0.7569], ["In", 0.1093, 0.2386, 0.9777], ["In", 0.599, 0.0277, 0.2085], ["O", 0.9948, 0.491, 0.4182], ["Si", 0.872, 0.2538, 0.8679], ["Si", 0.8705, 0.5003, 0.482], ["O", 0.9626, 0.6844, 0.3295], ["O", 0.4265, 0.1619, 0.4363], ["O", 0.6445, 0.2383, 0.0847], ["O", 0.0724, 0.1137, 0.0879], ["O", 0.8635, 0.7594, 0.9794], ["O", 0.1966, 0.2, 0.393], ["O", 0.1595, 0.5825, 0.2936], ["O", 0.7877, 0.5677, 0.3884], ["Si", 0.5922, 0.8678, 0.4753], ["In", 0.1344, 0.0012, 0.2756], ["O", 0.328, 0.7609, 0.8413], ["O", 0.7676, 0.1698, 0.8727], ["O", 0.915, 0.3157, 0.9853], ["O", 0.2103, 0.333, 0.0754], ["O", 0.9497, 0.8369, 0.5818], ["Si", 0.4791, 0.9895, 0.9615], ["O", 0.3326, 0.6816, 0.5709], ["In", 0.1537, 0.7082, 0.8748], ["In", 0.6136, 0.5021, 0.8725], ["O", 0.3022, 0.034, 0.2928], ["Si", 0.2836, 0.5315, 0.3339], ["O", 0.5793, 0.3462, 0.5163], ["Si", 0.87, 0.1395, 0.5224], ["O", 0.7311, 0.9268, 0.1625], ["O", 0.3896, 0.2004, 0.7463], ["O", 0.9711, 0.1746, 0.4369], ["O", 0.6178, 0.1647, 0.7005], ["Si", 0.5734, 0.3524, 0.1162], ["O", 0.358, 0.0298, 0.8973], ["O", 0.4703, 0.0204, 0.0942], ["Si", 0.7584, 0.2069, 0.1679], ["O", 0.5784, 0.0555, 0.8969], ["O", 0.6253, 0.8931, 0.3421], ["O", 0.7446, 0.1938, 0.5014], ["O", 0.0486, 0.0046, 0.7039], ["Si", 0.1055, 0.1408, 0.4758], ["O", 0.3336, 0.0144, 0.6752], ["O", 0.6386, 0.4622, 0.6929], ["In", 0.685, 0.834, 0.732], ["O", 0.0881, 0.8214, 0.9792], ["O", 0.1153, 0.0125, 0.4522], ["Si", 0.4117, 0.3332, 0.7772], ["O", 0.9407, 0.8513, 0.8022], ["O", 0.8476, 0.8628, 0.3677], ["O", 0.5105, 0.5554, 0.5286], ["Si", 0.0517, 0.1358, 0.7179], ["O", 0.5312, 0.9592, 0.5441], ["O", 0.2695, 0.4965, 0.4709], ["Si", 0.1984, 0.4693, 0.8137], ["O", 0.8419, 0.0131, 0.5182]]}, "run_times": ["r²SCAN and HSE06 on the channel's crystal in our DFT code (8 atoms): 8 s on 16 vCPUs (Intel Xeon).", "melt, quench and vibrations of the glass with PET-MAD, 6 runs (114 atoms): 982 to 2,433 s each on 4 vCPUs (AMD EPYC, Intel Xeon).", "r²SCAN relaxation of the glass in our DFT code, 6 runs (114 atoms): 169 to 871 s each on 16 vCPUs (AMD EPYC).", "levels of the glass in our DFT code, once with HSE06 and twice with dielectric-dependent PBE0, 6 runs (114 atoms): 224 to 429 s each on 16 vCPUs (AMD EPYC, Intel Xeon).", "melt and quench of the insulator on the channel with PET-MAD, 10 runs (294 atoms): 911 to 2,021 s each on 16 vCPUs (AMD EPYC, Intel Xeon).", "r²SCAN relaxation of the stack in our DFT code, 10 runs (390 atoms): 237 to 1,287 s each on 16 vCPUs (AMD EPYC, Intel Xeon)."]}